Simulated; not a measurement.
{"formula": "Cs2GeCl6", "space_group": "Fm-3m", "property": "point defect", "of": {"defect": "Ba on Cs's site"}, "method": {"name": "HSE06 supercell at one k-point, with the atoms held where r²SCAN+rVV10 left them after a search in PBEsol, and corrected for its size", "program": "VASP 6.6.1, with our DFT code for the band gap and the permittivities, and pydefect 0.10.1 for the correction"}, "notes": ["Charges from +1 to −1 were calculated, in a supercell of 54 atoms whose images lie 12.4 Å apart. There, at one mean-value k-point, away from Γ, VASP relaxed eleven defect structures with PBEsol, and then, with r²SCAN+rVV10, the best at each charge that the defect held. A relaxation stops, often at its first step in the second functional, once it is predicted to gain under 4 meV more in the first or 8 meV in the second, and that gain is counted. One that runs out of steps may have up to 50 meV left. The size correction (after Kumagai and Oba) uses a static permittivity of 5.0.", "Only the nearest neighbours are listed, so longer bonds may be left out.", "The remaining notes are on the crystal's structure and ground state.", "The gap of a halide in r²SCAN+rVV10 is typically 25 to 35% too narrow, by our tests."], "caution": "Some of these results are doubtful; see the notes after them.", "values": {"host_band_gap_eV": 3.46, "stable_charges": null, "transition_levels": [{"charges": "+1/0", "above_valence_band_eV": null, "below_conduction_band_eV": null}, {"charges": "0/-1", "above_valence_band_eV": null, "below_conduction_band_eV": null}]}, "structure": {"cell": {"a": 10.147}, "sites": [["Cs", "8c", 0.25, 0.25, 0.25], ["Ge", "4a", 0, 0, 0], ["Cl", "24e", 0.2281, 0, 0]], "relaxed_in": "r²SCAN+rVV10", "starting_structure": "a measured one from the Crystallography Open Database"}, "ground_state": {"method": "r²SCAN+rVV10", "program": "our DFT code", "energy_above_hull_meV_per_atom": 0, "magnetic_order": "none"}, "notes_on_the_results": {"notes": ["VASP then ran HSE06 on three of the defect's structures and on the perfect cell, with the atoms held. Those are the states that were stable in r²SCAN or might become so, and the hybrid hasn't tested any other charge. The valence-band top is the perfect cell's highest level, moved by r²SCAN's step from its k-point to the true top, and the gap of 3.5 eV is HSE06's by our DFT code.", "As the Fermi level rises through the gap, the defect's charge seems to go from +1 to 0, then −1. (+1/0) isn't settled: at a charge of 0, the study in r²SCAN, with self-interaction taken out, traps its electron, and the hybrid binds it less than that study does, and by under 0.6 eV if at all, on a structure from that study. Whatever that state's energy, the charges +1 and −1 cross 3.11 eV above the valence-band top and 0.36 eV below the conduction-band bottom, so the donor level is at least that deep. (0/−1) isn't settled: at a charge of 0, the study in r²SCAN, with self-interaction taken out, traps its electron, and the hybrid binds it less than that study does, and by under 0.6 eV if at all, on a structure from that study. The charge of −1 may not be stable at all, since the state at a charge of 0 may lie lower.", "Counting from the valence-band top, the study from r²SCAN+rVV10's energies, in the same gap, has (+1/0) at 2.22 eV. That study's energy at a charge of 0 isn't plain r²SCAN's, whose self-interaction tends to spread a carrier. The trapped electron's energy is taken from its orbital, as calculated in the same structure without that carrier. Not all of that study's levels are settled.", "At a charge of +1, it has 12 Cl at 3.43 Å, where Cs had 12 Cl at 3.59 Å. At a charge of −1, it has 12 Cl at 3.19 to 3.79 Å, where Cs had 12 Cl at 3.59 Å, and lies 0.3 Å off the site.", "With self-interaction taken out, the study in r²SCAN traps an electron 1.24 eV from the conduction-band bottom, at a charge of 0. Methods can differ by half an eV or more on such a carrier, even on one structure.", "These further numbers aren't settled. A state at a charge of 0 isn't counted, since a carrier is bound less than in r²SCAN with its self-interaction taken out. If it is counted, then by HSE06's own states, at +1, 0 and −1, (+1/0) lies 0.41 eV below the conduction-band bottom, and (0/−1) lies 0.31 eV below the conduction-band bottom.", "No starting structure put a second electron into the first one's distortion, so a state with two may lie lower than any here, which would deepen its level or add one.", "HSE06 often makes so wide a gap too narrow, by a few tenths of an eV or, in the widest, by over 2 eV, so levels may lie further from one edge or both than is given, and one just inside the true gap may be missed."], "on_the_method": {"known_error": "Twenty donors' levels were 0.13 eV from measured ones on average, but the eight deeper than 0.1 eV were 0.3 off and the worst 1.2."}}, "run_times": {"this_property": ["Our DFT code, r²SCAN single point, 2 runs (9 atoms): 6 s (4×4×4 k-mesh) and 7 s (6×6×6 k-mesh) on 4 vCPUs (AMD EPYC).", "Our DFT code, r²SCAN single point with band energies, 2 runs (9 atoms, 4×4×4 k-mesh): 6 s (bands at 20 k-points) and 6 s (bands at 2 k-points) on 4 vCPUs (AMD EPYC).", "Our DFT code, HSE06 single point (9 atoms, 4×4×4 k-mesh): 11 s on 16 vCPUs (AMD EPYC).", "Our DFT code, r²SCAN single point with band energies (9 atoms, 4×4×4 k-mesh, bands at 4 k-points): 7 s on 4 vCPUs (Intel Xeon).", "Our DFT code, r²SCAN DFPT Γ-point phonons, permittivity and Born charges with their ground state (9 atoms, 4×4×4 k-mesh, further k-points of its own for the field's response): 11 s on 16 vCPUs (AMD EPYC).", "pydefect, finite-size charge corrections, 16 runs: 1 to 3 s each on 4 vCPUs (AMD EPYC), summing to 34 s.", "Its runs, timed or not, include those on the perfect crystal, and the semilocal search for the defect's structures."]}}